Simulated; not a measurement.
{"formula": "Yb2MnH6", "space_group": "Fm-3m", "property": "orbital make-up of the electronic states", "method": {"name": "r²SCAN, with Löwdin's projections of the states", "program": "our DFT code", "known_error": "In our tests on 61 crystals, our DFT code and VASP agreed within 0.05 eV on a centre and 1 point on a share nine times in ten, but another choice of orbitals often changes a share by 10 to 60% of itself, and typically moves a centre by 0.1 eV, or by 0.3 for an early metal's d and 0.7 for a metal's p."}, "notes": ["Our DFT code projects the states on free atoms' orbitals, made orthogonal by Löwdin's method, and our own script averages over energy, so counts and shares are approximate.", "A shell's centre is the mean energy of the middle 80% of its filled states, over all its element's atoms, and its marks are the means around their 10% and 90% points. Its count includes its share of the bonds, so a formally empty shell has one too.", "Energies are from the Fermi level, and states are counted down to −12 eV, or −17 for Yb 5d. A shell may have gaps between its marks, so its centre is a mean and needn't be a level. Weight in a distant band can pull a mark far out, and the centre too.", "Densities of states are of both spins, and are converged to about 5%, except beside narrow peaks and in dips. Those at the Fermi level are averaged over about 0.1 eV, so beside a steep edge they take in its tail.", "The rest of the states lies in shells that aren't named, such as most elements' outer s, or in no orbital, as between the atoms. Most metals' empty p shells aren't projected on, so their neighbours' counts and shares take in part of that weight.", "The d shell of Yb is wide enough to take in part of the neighbours' states, so its weight in the filled states and at the Fermi level can be too high.", "These states are calculated without spin–orbit coupling, which would split Yb 4f.", "The remaining notes are on the crystal's structure and ground state.", "r²SCAN binds trivalent Yb too weakly, by about 0.6 eV for each Yb atom beyond its usual error, and divalent YbCl₂ by 0.4, in our tests against measurement. It also puts Yb's filled 4f levels too high, which narrows the gap of a compound of divalent Yb or closes it.", "r²SCAN can give a metal moments that are too large, or that the real one lacks, and can choose the wrong order."], "caution": "The crystal's structure or ground state is in some doubt; see the notes after the results.", "values": {"filled_shells": {"Yb 5d": {"electrons_per_atom": 1.8, "centre_eV": -4.23, "lower_mark_eV": -6.6, "upper_mark_eV": -0.7}, "Yb 4f": {"electrons_per_atom": 13.5, "centre_eV": -0.99, "lower_mark_eV": -1.5, "upper_mark_eV": -0.5}, "Mn 3d": {"electrons_per_atom": 6.2, "centre_eV": -1.13, "lower_mark_eV": -4.5, "upper_mark_eV": -0.3}, "H 1s": {"electrons_per_atom": 1.1, "centre_eV": -4.74, "lower_mark_eV": -7.0, "upper_mark_eV": -3.5}}, "states_at_the_fermi_level_per_eV_per_atom": 1.04, "mean_states_per_eV_per_atom_in_ranges_from_the_fermi_level": {"−1.5 to 0 eV": 2.3, "−0.3 to 0 eV": 0.64, "0 to 0.3 eV": 0.35, "0 to 1.5 eV": 0.069}, "shares_at_the_fermi_level_percent": {"Yb 4f": 93, "Mn 3d": 5, "Yb 5d": 1, "the rest": 1}, "states_at_the_fermi_level_per_eV_per_atom_of_its_element": {"Yb 5d": 0.061, "Yb 4f": 4.33, "Mn 3d": 0.47, "H 1s": 0.003}}, "structure": {"cell": {"a": 6.882}, "sites": [["Yb", "8c", 0.25, 0.25, 0.25], ["Mn", "4a", 0, 0, 0], ["H", "24e", 0.2399, 0, 0]], "relaxed_in": "r²SCAN", "starting_structure": "a calculated one from the Alexandria database"}, "ground_state": {"method": "r²SCAN", "program": "our DFT code", "energy_above_hull_meV_per_atom": 0, "magnetic_order": "ferromagnetic", "kind_of_order_is_decided_in_this_method": false}, "notes_on_the_results": {"notes": ["Within 1.5 eV of the Fermi level the density of states, per eV and atom and averaged over about 0.1 eV, is highest (7.23) at −1.10 eV. It stays above half of that from −1.23 to −0.98 eV. Unaveraged, it is under 0.002, as in a gap or a very light band, from about +0.07 to +1.57 eV.", "The remaining notes are on the crystal's structure and ground state.", "The magnetic order is undecided, since the lowest states are too close to rank with confidence."]}, "run_times": {"this_property": ["Our DFT code, r²SCAN single point with density of states (9 atoms, 12×12×12 k-mesh, 17×17×17 k-mesh for the density of states, spin-polarised): 69 s on 16 vCPUs (Intel Xeon)."]}}